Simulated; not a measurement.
{"formula": "Cr2P2O7", "space_group": "C2/m", "property": "effective masses", "method": {"name": "r²SCAN+U without spin–orbit coupling or phonons, as the bare bands' conductivity masses, averaged over each edge's carriers at 300 K", "program": "The DFT code and BoltzTraP2 26.3.1"}, "notes": ["A carrier's mass is the harmonic mean over directions.", "The distance to the next band is the least at one k-point, among the states within 0.1 eV of the edge.", "The moments are held in their order, which a real crystal may have lost at 300 K. Another order, even of nearly the same energy, can halve or double a heavy mass.", "These masses can depend strongly on the U, and with the same U two codes differed by a quarter in one of our tests. Real carriers in such a crystal may hop as small polarons, which are left out.", "The remaining notes are on the crystal's structure and ground state.", "In our tests on oxides, the gap in r²SCAN with a U missed measured ones by 0.5 eV on average, and was about as often too wide as too narrow.", "r²SCAN+U can choose the wrong magnetic order, or give one to a crystal that really has none."], "caution": "Some of these results are doubtful; see the notes after them.", "structure": {"cell": {"a": 7.04, "b": 8.429, "c": 4.584, "beta": 108.35}, "sites": [["Cr", "4g", 0, 0.3118, 0], ["P", "4i", 0.1986, 0, 0.4097], ["O", "2c", 0, 0, 0.5], ["O", "4i", 0.3683, 0, 0.7189], ["O", "8j", 0.2022, 0.1497, 0.2299]], "relaxed_in": "r²SCAN+U (U = 1 eV on Cr)", "starting_structure": "a calculated one from the Alexandria database"}, "values": {"electron_mass_mₑ": 2.6, "electron_masses_by_direction_mₑ": {"at 24° from the normal to the ab plane": 1.5, "along b": 2.1, "at 3° from [10−1]": 28}, "electron_density_of_states_mass_mₑ": 3.9, "effective_density_of_conduction_states_at_300_K_per_cm3": 2e+20, "distance_to_the_next_conduction_band_of_its_spin_eV": 0.0, "hole_mass_mₑ": 3.9, "hole_masses_by_direction_mₑ": {"at 3° from [10−1]": 1.7, "along b": 8.8, "at 24° from the normal to the ab plane": 21}, "hole_density_of_states_mass_mₑ": 5.3, "effective_density_of_valence_states_at_300_K_per_cm3": 3.1e+20, "distance_to_the_next_valence_band_of_its_spin_eV": 0.13}, "ground_state": {"method": "r²SCAN+U", "program": "dft", "energy_above_hull_meV_per_atom": 45, "magnetic_order": "antiferromagnetic"}, "notes_on_the_results": {"notes": ["The gap of these bands, 2.25 eV, is well under HSE06's, 4.12, but HSE06 can overstate the gaps of such compounds, so either may be the nearer.", "The magnetic cell is twice as large as the crystal's primitive cell. That folds the bands, so the next band can be the same one, brought from another wavevector.", "The remaining notes are on the crystal's structure and ground state.", "Another structure of this formula, a measured one (COD 2100551) in space group C2/c, lies 6 meV per atom below the crystal."], "on_the_method": {"known_error": "We have no test on magnets or on bands as narrow as its holes', whose masses depend strongly on the functional and the U, and whose real carriers often hop as small polarons."}}, "run_times": {"this_property": ["r²SCAN+U single point with band energies, 5 runs (22 atoms, 144 k-points, spin-polarised): from 21 s (bands at 72 k-points) to 65 s (bands at 320 k-points) on 16 vCPUs (AMD EPYC), summing to 4.0 min.", "BoltzTraP2, band interpolation and Boltzmann transport (22 atoms, 8 bands, 583 irreducible k-points): 10 s on 4 vCPUs (AMD EPYC).", "Together these used 65 vCPU-minutes."]}}